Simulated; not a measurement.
{"formula": "CsLi(NH2)2", "space_group": "P6_222", "property": "lattice thermal conductivity", "of": {"temperature_K": 600}, "method": {"name": "the phonons' Boltzmann equation with three-phonon, four-phonon and isotope scattering, and wave-like tunnelling between branches, on forces from r²SCAN", "program": "The DFT code, phono3py 4.13 and FourPhonon 1.3, with our own scripts for the force constants", "known_error": "In our tests near 300 K, some in PBEsol, crystals that were too anharmonic for this method or had imaginary modes came out at 0.3 to 4 times the measured value."}, "notes": ["The crystal is taken as perfectly ordered, and any mixing of its elements on one kind of site, as in a solid solution, would usually lower the conductivity, and greatly if their masses differ widely.", "Wavevectors q are in the reciprocal axes of the conventional cell.", "The remaining notes are on the crystal's structure and ground state.", "The gap in r²SCAN is typically 20 to 30% too narrow, by our tests."], "caution": "Some of these results are doubtful; see the notes after them.", "values": {"conductivity_W_per_m_K": null}, "structure": {"cell": {"a": 6.319, "c": 8.3}, "sites": [["Cs", "3c", 0.5, 0, 0], ["Li", "3b", 0, 0, 0.5], ["N", "6i", 0.1439, 0.2878, 0], ["H", "12k", 0.0957, 0.4039, 0.052]], "relaxed_in": "r²SCAN", "starting_structure": "a calculated one from the Materials Project"}, "ground_state": {"method": "r²SCAN", "program": "dft", "energy_above_hull_meV_per_atom": 0, "magnetic_order": "none"}, "notes_on_the_results": {"notes": ["The conductivity isn't settled, since in displacements as large as thermal motion's at 600 K the cubic forces are 35.7% of the harmonic ones, and we trust force constants of the lattice at rest only up to 30%. The fitted force constants give no imaginary phonon.", "Its phonons' widths are on average 98.6% of their frequencies, counting none as over 100%, where we trust this perturbation theory only up to 8%. Without four-phonon scattering, whose calculated rates are unsure once they are so high, the mean width would be 21.3%. The mesh of phonons is too coarse for it. The solution itself came to 1.95 W/(m K), as a mean over directions. That and the figures below may be far off, and count as no values. In our tests, crystals that were too anharmonic mostly came out at 0.4 to 0.9 times their measured conductivities, but CuI at 4 times. The force constants were fitted to the forces in 58 randomly displaced supercells, with Born charges found by perturbation theory with r²SCAN.", "By direction, the solution came to 2.36 W/(m K) in the plane of a and b, and 1.12 along c. These values by direction aren't settled, since the mesh of phonons is too coarse for them.", "The heat capacity is 2.59 MJ/(m³ K). In displacements as large as classical thermal motion's, the cubic forces are 36% of the harmonic ones. The strongest bonds set that figure, which says little of a loosely held atom. Over all the modes, most of which carry little heat, the phonons' widths are on average 98.6% of their frequencies, and would be 21.3% without four-phonon scattering. Four-phonon collisions make 95% of the scattering of those that carry the heat.", "Half of the heat is carried by phonons below 30 cm⁻¹, and nine tenths below 129, in a spectrum that reaches 3492 and whose widest gap runs from 1555 to 3405. Half is carried by free paths of over 0.15 nm, in modes that hold 0.38% of the heat capacity. Half is carried by phonons that are faster than 2.1 km/s, and half by those that live longer than 0.12 ps. These medians follow whichever modes still carry the heat, so more scattering can raise them.", "By frequency, in steps of 20 cm⁻¹ from zero, the shares of the heat are 8, 61, 9, 2, 6, 2, 3, 2, 1 and 1%, with 4% above 200. By branch, counted from the lowest at each wavevector, the first 6 carry 9, 16, 45, 1, 0 and 1%, and the other 66 together 27%.", "These are the 8 modes with the largest shares of the heat on this mesh of 245 wavevectors, each with its number of equivalent wavevectors, its frequency, speed and lifetime, and their joint share: branch 3 at q = (1/7, 0, 0), ×6, 26 cm⁻¹, 2.6 km/s, 0.50 ps, 28.9%; branch 3 at q = (0, 0, 1/5), ×2, 31 cm⁻¹, 3.4 km/s, 0.24 ps, 7.8%; branch 2 at q = (1/7, 0, 1/5), ×12, 22 cm⁻¹, 1.5 km/s, 0.18 ps, 6.3%; branch 3 at q = (1/7, 0, 1/5), ×12, 38 cm⁻¹, 2.7 km/s, 0.04 ps, 4.5%; branch 1 at q = (1/7, 0, 1/5), ×12, 19 cm⁻¹, 1.5 km/s, 0.09 ps, 2.8%; branch 2 at q = (1/7, 0, 0), ×6, 14 cm⁻¹, 1.6 km/s, 0.11 ps, 2.4%; branch 3 at q = (1/7, 1/7, 0), ×6, 38 cm⁻¹, 1.3 km/s, 0.21 ps, 2.2%; branch 2 at q = (1/7, 1/7, 1/5), ×12, 29 cm⁻¹, 1.2 km/s, 0.13 ps, 2.2%. The modes nearest Γ also stand for the longer waves that the mesh misses, so their shares, and those of the lowest frequencies, depend on the mesh. The four-phonon rates are sampled at random, so the lifetime and share of a mode that is scattered mostly that way can be far off.", "It would be 14% higher without four-phonon scattering, the same with one isotope of each element, and the same by relaxation times, which treat every collision as resisting the flow. Tunnelling between modes gives 100% of it, or 1.9 W/(m K), which is left out of the shares of the heat above. In grains of 100 nm, whose walls scatter every phonon, it is 1.95 W/(m K), or 100% as much. That includes 1.9 W/(m K) of tunnelling, which was calculated again with the walls' scattering added to the modes' widths. Of the heat in those grains, tunnelling aside, half is carried below 30 cm⁻¹ and nine tenths below 130, and the lowest three branches carry 71%. Tunnelling isn't calculated again for the mean values without four-phonon scattering and with one isotope of each element, but is held at 1.9 W/(m K).", "By the fitted force constants, the lowest optical mode at Γ is 42 cm⁻¹, moving the atoms mostly perpendicular to c, with 96% of its kinetic energy on Cs; and the lowest mode of the waves that double the cell, at A, is 20 cm⁻¹, moving the atoms mostly perpendicular to c, with 46% of its kinetic energy on N, 37% on Cs and 10% on H. Under 40 cm⁻¹ the fit can be off by tens of cm⁻¹, and can hide a weak instability. A mode can be low because its atoms are heavy, so these shares needn't show which atom is held most loosely.", "At 600 K its phonons are strongly damped. Heat then also shifts their frequencies, which is left out, and can change the value by a third or more. The widths and the four-phonon share may be too high, and the conductivity too low, since the crystal has stiff bonds, with phonons up to 3492 cm⁻¹, and where such bonds swing, as in a molecular ion, this method can overstate four-phonon scattering. Hydrogen's zero-point motion is large, and its effect on the force constants is left out. In our test, r²SCAN gave LiH 1.5 times its measured conductivity, and NaH 3 times a pressed pellet's.", "Its harmonic spectrum, by frozen waves, leaves it unsettled whether any mode is imaginary. The lowest came out at 9i cm⁻¹ at A."]}, "run_times": {"this_property": ["Drawing of randomly displaced supercells: 2 s on 4 vCPUs (AMD EPYC).", "r²SCAN single point, 58 runs: from 6 s (120 atoms, 2 k-points) to 21 s (120 atoms, 4 k-points) on 16 vCPUs, summing to 8.3 min.", "r²SCAN single point, 4 runs (72 atoms, 4 k-points): 14 to 17 s each on 4 vCPUs (AMD EPYC), summing to 62 s.", "r²SCAN DFPT permittivity and Born charges with their ground state (24 atoms, 100 k-points, further k-points of its own for the field's response): 17 s on 16 vCPUs (AMD EPYC).", "phono3py and FourPhonon, phonon Boltzmann transport with three-phonon scattering and randomly sampled four-phonon processes, after a fit of force constants to given forces (24 atoms, 245 three-phonon q-points): 2.1 min on 16 vCPUs (Intel Xeon).", "Together these used 2.9 vCPU-hours."]}}